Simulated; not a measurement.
{"formula": "La2MgRh4Sb3", "space_group": "P-4m2", "property": "Mössbauer parameters", "of": {"nucleus": "121Sb"}, "method": {"name": "r²SCAN", "program": "dft", "known_error": "In our tests its isomer shifts missed 16 measured ones by 0.5 mm/s on average, and its quadrupole couplings missed 83 measured ones of various elements, three of them Sb's, by 10% in the median."}, "notes": ["The parameters are for atoms at rest. Velocities are for the γ ray of 37.13 keV. The coupling is eQVzz, for the ground level's tabulated quadrupole moment Q of −543 mb (Stone, IAEA, INDC(NDS)-0833, 2021). A site's number counts its element's sites in the structure's order.", "The isomer shift is against InSb, from the density at the nucleus by a straight line that is fitted to the measured shifts of 16 sites. In our tests that line put InSb itself at +0.47 mm/s, and not at zero. How well it ranks similar crystals hasn't been tested.", "Spin–orbit coupling is left out, which can move the gradients at and beside Sb. In our tests it moved some heavy elements' by next to nothing, and Bi's in Bi₂Se₃ by over half."], "values": {"sites": {"Sb1": {"isomer_shift_mm_per_s": 2.51, "quadrupole_coupling_mm_per_s": -0.35, "Vzz_1e21_V_per_m2": 0.8, "asymmetry": 0, "Vzz_axis": "along c"}, "Sb2": {"isomer_shift_mm_per_s": 2.12, "quadrupole_coupling_mm_per_s": 2.43, "Vzz_1e21_V_per_m2": -5.54, "asymmetry": 0.55, "Vzz_axis": "along c (towards a neighbouring Rh)"}}, "mean_isomer_shift_mm_per_s": 2.25}, "structure": {"cell": {"a": 4.395, "c": 10.98}, "sites": [["La", "2g", 0, 0.5, 0.249], ["Mg", "1a", 0, 0, 0], ["Rh", "1c", 0.5, 0.5, 0.5], ["Rh", "1d", 0, 0, 0.5], ["Rh", "2g", 0, 0.5, 0.8662], ["Sb", "1b", 0.5, 0.5, 0], ["Sb", "2g", 0, 0.5, 0.6325]], "relaxed_in": "r²SCAN", "starting_structure": "a calculated one from the Alexandria database"}, "ground_state": {"method": "r²SCAN", "program": "dft", "energy_above_hull_meV_per_atom": 4, "magnetic_order": "none"}, "notes_on_the_results": {"notes": ["By Löwdin's projections, Sb1's valence shell holds 1.53 s and 3.81 p electrons, of which the p orbital along the axis of Vzz holds 1.20 electrons, and the two across it 1.30 each on average; Sb2's valence shell holds 1.49 s and 3.43 p electrons, of which the p orbital along the axis of Vzz holds 1.15 electrons, and the two across it 1.14 each on average. These counts move charge from anions to cations, so they compare only between sites with like neighbours, and to about 0.03 electron. In our tests an imbalance of under 0.2 electron followed the gradient poorly. In a few test crystals an s electron was worth about −19 mm/s of shift, and a p electron +1."]}, "run_times": {"this_property": ["r²SCAN single point with electric field gradients (10 atoms, 1,960 k-points): 35 s on 16 vCPUs (AMD EPYC).", "r²SCAN single point with electric field gradients (10 atoms, 800 k-points): 54 s on 4 vCPUs (AMD EPYC).", "r²SCAN single point (10 atoms, 384 k-points): 43 s on 4 vCPUs (AMD EPYC).", "Together these used 16 vCPU-minutes."]}}